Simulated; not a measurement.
{"material": "amorphous SiO₂/largely crystalline HfO₂ with an oxide layer of 50% Na and 50% Nb", "family": "dipole layers between amorphous silica and largely crystalline hafnia", "design": {"dopant": "Na", "codopant": "Nb", "share": 50}, "added_cations_1e14_per_cm2": {"Na": 3.63, "Nb": 3.63}, "method": "Learned potentials made this structure. NEP89 quenched the two films, and PET-MAD relaxed them, and then, with every mass set to 25 u, melted the middle of the stack at 5000 K, held it at 3200 K for 4.5 ps, cooled it to 1400 K in 9 ps and then to 100 K, and relaxed it. r²SCAN at 500 eV (PAW, Γ point, dipole correction) then relaxed it for up to 12 steps, towards 0.12 eV/Å. Atoms tagged 0 stayed where the potentials put them, and those tagged 2 moved as one body. The undoped stacks' and crystalline oxides' values were calculated beforehand in the DFT code, with the same PAW files. A threshold shift is the vacuum step of a blank, which is the same stack with a layer of HfO₂, less this stack's.", "check_against_measurements": "This method missed its check: for six elements, differences between mean shifts were 0.32 V off, where 0.25 was allowed and predicting no change gives 0.44. That supports a large change's direction, and not its size. The other quantities are unchecked. No measured shift was compared for Na. No measured shift was compared for Nb.", "limits": "There is no silicon channel, gate metal or fixed charge, and the layer was put at the interface by hand. The potentials have no explicit long-range electrostatics. PET-MAD's energies favour large dipoles more than r²SCAN's do, so it probably exaggerates differences between layers. The slab's free faces can set its gap. The melt's height is fixed by an assumed volume for each oxide, which the added thickness mostly repeats.", "note": "This is one small glass. Its step scatters from glass to glass by 0.6 to 1.2 V, depending on the layer, so only the mean of many is a prediction. A state's shares are as the DFT code divides it among the atoms, and another division would give other shares.", "zero_of_the_shifts": "The blank only adds HfO₂ to HfO₂, which should shift nothing, yet its vacuum step lies 0.26 ± 0.05 V from that of the stack with no layer, for an unknown cause. So the zero of these shifts is unsure by about that much, and those from the blank were mostly more negative than the measured ones.", "threshold_shift_of_all_cells_V": {"mean": -1.181, "standard_error": 0.086, "cells": 126, "mean_from_the_stack_with_no_layer": -0.92}, "r2SCAN": {"vacuum_step_hafnia_less_silica_eV": -1.905, "slab_gap_eV": 3.538, "highest_filled_state_shares": {"O": 0.95, "Si": 0.05, "Hf": 0.0, "Nb": 0.0, "Na": 0.0}, "lowest_empty_state_shares": {"O": 0.32, "Si": 0.0, "Hf": 0.03, "Nb": 0.64, "Na": 0.01}, "threshold_shift_V": 0.26, "largest_force_left_eV_per_angstrom": 0.103, "dopants": {"Na": {"effective_coordination_number": 4.02, "oxygen_bond_angstrom": 2.392, "share_of_its_oxygens_on_Si": 0.29, "share_of_its_oxygens_on_Hf": 0.36}, "Nb": {"effective_coordination_number": 4.04, "oxygen_bond_angstrom": 1.873, "share_of_its_oxygens_on_Si": 0.2, "share_of_its_oxygens_on_Hf": 0.4}}, "Si_O_Si_bridges": 47, "oxygens_on_one_Si": 3, "O_O_bonds": 0}, "structure_from_the_learned_potentials": {"cell_angstrom": [10.5, 10.5, 29.0], "elements": "O Si Si O O Si Si O O Si O O Si O O O O O Si O O O O O O O O O Si O O Si O O O Si Si O O O Si O O O Si O O Si O O Si Si Si O Si O O O O Si O O Si Si Si O Si Si O O O O O O Hf O Hf Hf O O O O Hf Hf O Hf O O O O O O Hf Hf O O Hf Hf O O Hf O O Hf Hf O O O O Hf Hf O O Hf O O Hf O O O O O Hf O O Hf O Hf O Hf O O O O Hf O O O Hf O O O O Hf O O O O Nb O Na O O Na Na Nb O O Na Nb O O Nb O", "tags": "01110100000101101000111101010101000000001111011110100011100101011101100111221122212122111222121122112212222111121121112212121211122222121122112111111111111111111111", "positions_angstrom": [[0.079, 10.281, 7.692], [8.419, 3.257, 11.404], [7.137, 5.833, 10.91], [0.793, 3.374, 9.782], [1.404, 2.57, 7.488], [6.95, 3.705, 9.025], [5.028, 10.358, 7.056], [2.867, 2.865, 5.378], [10.083, 4.404, 7.712], [9.795, 4.608, 6.1], [2.537, 8.238, 8.46], [8.271, 3.162, 9.792], [1.362, 2.436, 5.867], [9.073, 9.415, 11.856], [6.752, 0.955, 10.205], [9.0, 10.304, 5.533], [7.94, 7.177, 11.23], [5.268, 10.115, 8.635], [1.043, 3.939, 8.288], [8.203, 4.44, 5.749], [8.149, 9.469, 9.238], [5.65, 5.914, 11.595], [2.029, 2.336, 11.497], [0.344, 9.112, 9.918], [4.459, 1.349, 6.753], [0.651, 0.474, 11.852], [0.972, 0.906, 5.476], [3.015, 6.47, 11.975], [0.024, 10.211, 6.054], [7.324, 8.671, 13.513], [4.045, 9.175, 6.523], [5.959, 2.038, 11.051], [6.815, 3.069, 7.532], [0.403, 8.743, 5.533], [2.076, 5.134, 7.893], [9.358, 0.05, 8.744], [3.682, 5.298, 8.115], [0.218, 3.483, 5.34], [10.279, 6.094, 5.65], [7.656, 1.917, 5.413], [4.101, 5.45, 11.311], [1.046, 8.3, 12.258], [8.045, 4.795, 11.8], [3.958, 4.053, 12.118], [0.621, 7.326, 6.273], [3.92, 5.389, 9.711], [7.11, 2.517, 12.14], [6.614, 9.973, 9.64], [6.369, 9.127, 11.023], [2.228, 7.192, 6.063], [0.168, 9.494, 11.524], [4.264, 2.882, 6.224], [7.805, 0.562, 6.278], [8.265, 0.832, 7.823], [0.514, 1.999, 10.835], [5.692, 3.232, 9.97], [7.011, 5.338, 9.346], [6.435, 10.212, 6.274], [4.238, 3.925, 7.481], [1.433, 6.792, 11.737], [4.31, 6.599, 7.362], [1.191, 6.701, 10.148], [3.308, 7.849, 7.072], [3.363, 2.534, 12.302], [1.079, 7.909, 9.091], [10.025, 1.104, 9.782], [7.058, 3.302, 5.961], [7.659, 8.62, 11.905], [0.441, 5.712, 12.412], [5.545, 3.432, 5.344], [0.199, 7.421, 7.858], [9.84, 2.692, 11.86], [1.701, 7.286, 19.798], [3.223, 7.362, 16.279], [4.222, 3.776, 22.134], [0.34, 3.779, 23.609], [5.774, 9.015, 19.603], [3.153, 7.33, 18.375], [5.637, 5.531, 21.652], [3.108, 5.526, 21.846], [2.782, 0.275, 23.657], [7.016, 0.061, 19.25], [6.886, 2.025, 23.235], [0.642, 5.528, 19.522], [8.359, 5.526, 21.847], [6.886, 9.025, 23.235], [9.734, 3.782, 20.001], [1.764, 0.294, 19.746], [1.557, 5.385, 14.933], [8.031, 7.274, 23.659], [5.591, 3.779, 23.607], [5.635, 2.029, 21.649], [3.244, 3.743, 18.413], [1.637, 9.024, 23.236], [7.67, 7.844, 16.512], [7.019, 3.762, 19.846], [1.636, 5.525, 23.237], [4.223, 7.276, 22.136], [6.988, 7.398, 19.439], [8.075, 10.439, 16.086], [1.636, 2.025, 23.235], [0.341, 0.279, 23.608], [2.04, 2.024, 17.873], [9.474, 3.776, 22.135], [9.473, 7.278, 22.135], [0.34, 7.28, 23.611], [0.386, 2.03, 21.651], [7.306, 2.156, 17.931], [9.727, 0.33, 19.921], [8.535, 7.097, 18.158], [5.879, 5.509, 19.461], [3.109, 9.025, 21.847], [4.485, 7.238, 19.995], [8.472, 3.774, 18.412], [8.032, 0.275, 23.657], [4.534, 3.835, 19.984], [8.573, 0.46, 17.969], [9.336, 6.92, 14.725], [2.781, 7.273, 23.659], [3.108, 2.028, 21.846], [9.711, 7.232, 19.954], [8.358, 9.027, 21.847], [3.226, 0.239, 18.297], [2.782, 3.775, 23.66], [9.551, 9.021, 18.045], [9.472, 0.277, 22.134], [4.503, 1.996, 18.156], [5.943, 1.977, 19.491], [4.529, 0.245, 20.016], [4.222, 0.277, 22.134], [5.59, 0.28, 23.608], [0.387, 5.53, 21.652], [8.358, 2.027, 21.845], [5.59, 7.279, 23.61], [0.513, 9.05, 19.51], [0.387, 9.029, 21.651], [9.265, 4.026, 14.423], [1.952, 9.029, 18.013], [6.887, 5.525, 23.236], [5.637, 9.029, 21.652], [7.3, 5.388, 17.956], [4.522, 5.546, 17.927], [8.032, 3.775, 23.659], [0.63, 1.994, 19.514], [4.554, 9.01, 18.037], [4.654, 5.634, 14.668], [9.804, 2.105, 17.969], [9.808, 5.468, 17.968], [8.52, 8.86, 15.069], [3.133, 0.283, 16.189], [5.467, 7.834, 15.875], [4.598, 1.589, 11.757], [3.322, 3.677, 16.319], [9.837, 1.372, 13.815], [1.667, 9.054, 15.64], [10.271, 5.45, 14.188], [2.081, 5.524, 17.974], [10.153, 9.456, 14.71], [6.223, 4.393, 13.573], [3.259, 5.564, 15.744], [3.264, 2.25, 13.894], [0.821, 1.863, 15.311], [2.514, 1.961, 15.649], [1.746, 3.744, 19.781]]}, "structure_after_r2SCAN": {"cell_angstrom": [10.5, 10.5, 29.0], "elements": "O Si Si O O Si Si O O Si O O Si O O O O O Si O O O O O O O O O Si O O Si O O O Si Si O O O Si O O O Si O O Si O O Si Si Si O Si O O O O Si O O Si Si Si O Si Si O O O O O O Hf O Hf Hf O O O O Hf Hf O Hf O O O O O O Hf Hf O O Hf Hf O O Hf O O Hf Hf O O O O Hf Hf O O Hf O O Hf O O O O O Hf O O Hf O Hf O Hf O O O O Hf O O O Hf O O O O Hf O O O O Nb O Na O O Na Na Nb O O Na Nb O O Nb O", "tags": "01110100000101101000111101010101000000001111011110100011100101011101100111221122212122111222121122112212222111121121112212121211122222121122112111111111111111111111", "positions_angstrom": [[0.079, 10.281, 7.692], [8.516, 3.265, 11.362], [7.098, 5.768, 10.851], [0.8, 3.421, 9.794], [1.404, 2.57, 7.488], [6.968, 3.667, 9.023], [5.028, 10.358, 7.056], [2.867, 2.865, 5.378], [10.083, 4.404, 7.712], [9.795, 4.608, 6.1], [2.537, 8.238, 8.46], [8.317, 3.147, 9.758], [1.362, 2.436, 5.867], [9.078, 9.33, 11.814], [6.827, 0.913, 10.218], [9.0, 10.304, 5.533], [7.92, 7.123, 11.029], [5.268, 10.115, 8.635], [1.043, 3.939, 8.288], [8.203, 4.44, 5.749], [8.163, 9.45, 9.218], [5.636, 5.806, 11.593], [2.207, 1.988, 11.072], [0.372, 9.115, 9.921], [4.459, 1.349, 6.753], [0.566, 0.479, 11.888], [0.972, 0.906, 5.476], [3.022, 6.429, 12.004], [0.024, 10.211, 6.054], [7.375, 8.336, 13.406], [4.045, 9.175, 6.523], [6.076, 2.001, 11.092], [6.815, 3.069, 7.532], [0.403, 8.743, 5.533], [2.076, 5.134, 7.893], [9.358, 0.05, 8.744], [3.682, 5.298, 8.115], [0.218, 3.483, 5.34], [10.279, 6.094, 5.65], [7.656, 1.917, 5.413], [4.073, 5.372, 11.308], [1.111, 8.339, 12.271], [8.06, 4.78, 11.739], [3.754, 3.947, 11.991], [0.621, 7.326, 6.273], [3.921, 5.396, 9.704], [7.273, 2.456, 12.14], [6.623, 9.952, 9.624], [6.372, 9.094, 11.004], [2.228, 7.192, 6.063], [0.182, 9.485, 11.522], [4.264, 2.882, 6.224], [7.805, 0.562, 6.278], [8.265, 0.832, 7.823], [0.559, 1.975, 10.761], [5.75, 3.177, 10.012], [6.973, 5.292, 9.289], [6.435, 10.212, 6.274], [4.238, 3.925, 7.481], [1.453, 6.812, 11.76], [4.31, 6.599, 7.362], [1.2, 6.708, 10.174], [3.308, 7.849, 7.072], [3.347, 2.37, 12.107], [1.085, 7.9, 9.094], [10.036, 1.107, 9.758], [7.058, 3.302, 5.961], [7.682, 8.511, 11.801], [0.391, 5.841, 12.5], [5.545, 3.432, 5.344], [0.199, 7.421, 7.858], [9.957, 2.744, 11.828], [1.41, 6.883, 19.554], [3.066, 6.939, 16.018], [3.927, 3.338, 21.882], [0.045, 3.341, 23.357], [5.456, 8.588, 19.356], [2.849, 6.932, 18.104], [5.342, 5.093, 21.4], [2.812, 5.088, 21.594], [2.486, -0.163, 23.405], [6.707, -0.36, 19.088], [6.59, 1.587, 22.983], [0.359, 5.108, 19.284], [8.064, 5.089, 21.595], [6.591, 8.587, 22.983], [9.437, 3.34, 19.764], [1.446, -0.148, 19.459], [1.681, 4.861, 14.753], [7.736, 6.837, 23.406], [5.296, 3.341, 23.355], [5.339, 1.591, 21.397], [2.932, 3.303, 18.188], [1.342, 8.586, 22.984], [7.434, 7.265, 16.157], [6.724, 3.343, 19.611], [1.341, 5.087, 22.985], [3.928, 6.838, 21.884], [6.685, 6.988, 19.108], [7.614, 9.948, 16.008], [1.341, 1.587, 22.983], [0.045, -0.159, 23.356], [1.741, 1.641, 17.652], [9.178, 3.338, 21.883], [9.177, 6.84, 21.883], [0.044, 6.843, 23.359], [0.09, 1.592, 21.399], [7.003, 1.716, 17.721], [9.421, -0.123, 19.685], [8.247, 6.632, 17.839], [5.604, 5.086, 19.199], [2.814, 8.587, 21.595], [4.188, 6.802, 19.721], [8.184, 3.328, 18.183], [7.736, -0.163, 23.405], [4.241, 3.427, 19.724], [8.257, 0.029, 17.823], [9.881, 6.959, 15.1], [2.486, 6.835, 23.407], [2.813, 1.59, 21.594], [9.415, 6.805, 19.686], [8.063, 8.589, 21.595], [2.901, -0.174, 18.0], [2.487, 3.337, 23.408], [9.24, 8.592, 17.751], [9.177, -0.161, 21.882], [4.207, 1.544, 17.928], [5.634, 1.544, 19.257], [4.201, -0.2, 19.769], [3.926, -0.161, 21.882], [5.294, -0.158, 23.355], [0.092, 5.093, 21.4], [8.063, 1.589, 21.593], [5.294, 6.841, 23.358], [0.207, 8.601, 19.239], [0.091, 8.591, 21.399], [9.095, 4.218, 14.407], [1.64, 8.581, 17.729], [6.592, 5.087, 22.984], [5.342, 8.591, 21.4], [7.011, 4.928, 17.704], [4.278, 5.113, 17.611], [7.737, 3.337, 23.407], [0.339, 1.573, 19.267], [4.262, 8.622, 17.766], [4.814, 5.249, 14.555], [9.502, 1.653, 17.74], [9.536, 5.004, 17.729], [8.454, 8.564, 15.017], [2.732, -0.067, 15.909], [5.222, 7.908, 15.581], [4.732, 1.544, 11.817], [3.199, 3.225, 16.125], [9.614, 1.135, 13.592], [1.367, 8.59, 15.321], [10.418, 5.383, 14.289], [1.83, 5.101, 17.8], [9.905, 9.522, 14.648], [6.869, 4.497, 13.866], [3.41, 5.138, 15.599], [2.967, 1.994, 13.633], [0.529, 1.836, 15.109], [2.227, 1.671, 15.367], [1.444, 3.313, 19.574]]}, "run_times": ["melt and quench of 2 cells with the learned potential PET-MAD, 64 runs (164 atoms): 2,143 to 8,063 s each on 4 vCPUs (AMD EPYC, Intel Xeon).", "r²SCAN relaxation, 127 runs (164 atoms): 98 to 1,112 s each on 16 vCPUs (AMD EPYC, Intel Xeon).", "HSE06 single point, 3 runs (164 atoms): 463 to 929 s each on 16 vCPUs (AMD EPYC, Intel Xeon)."]}